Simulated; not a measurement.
{"formula": "Fe5Si", "space_group": "P-3m1", "property": "Raman spectrum", "method": {"name": "harmonic modes at Γ, from force constants by displacements in r²SCAN", "program": "The DFT code, with our own scripts for the modes and their symmetries", "known_error": "In our tests on 8 metals, half of 23 measured Raman lines were met within 2.1%, but three were 13 to 15% off."}, "notes": ["The lines' areas aren't calculated.", "Scattering by magnons is left out.", "The k-points can move a metal's low modes far: in our tests a denser mesh raised one by half in one metal, and made a large imaginary one real in another.", "The remaining notes are on the crystal's structure and ground state.", "r²SCAN puts the magnetic metals Cr, Fe and Co too low in energy beside many of their compounds, so one that has been made can seem unstable, most of all where that element is among its competing phases.", "r²SCAN can give a metal moments that are too large, or that the real one lacks, and can choose the wrong order."], "caution": "Some of these results are doubtful; see the notes after them.", "structure": {"cell": {"a": 4.006, "c": 4.949}, "sites": [["Fe", "1a", 0, 0, 0], ["Fe", "2d", "1/3", "2/3", 0.1762], ["Fe", "2d", "1/3", "2/3", 0.6751], ["Si", "1b", 0, 0, 0.5]], "relaxed_in": "r²SCAN", "starting_structure": "a calculated one from the Alexandria database"}, "values": {"lines_allowed_by_symmetry": 4, "strongest_line_cm-1": null, "strongest_line_percent_of_area": null, "strongest_line_efficiency_1e-9_per_cm_per_sr": null, "total_efficiency_1e-9_per_cm_per_sr": null, "lines": [{"frequency_cm-1": 190, "symmetry": "Eg", "kinetic_energy_and_motion": "Fe 100%"}, {"frequency_cm-1": 199, "symmetry": "A1g", "kinetic_energy_and_motion": "Fe 100%"}, {"frequency_cm-1": 282, "symmetry": "A1g", "kinetic_energy_and_motion": "Fe 100%"}, {"frequency_cm-1": 288, "symmetry": "Eg", "kinetic_energy_and_motion": "Fe 100%"}], "optical_modes_by_where_symmetry_allows_them": {"Raman": "2A1g + 2Eg", "infrared": "3A2u + 3Eu"}}, "ground_state": {"method": "r²SCAN", "program": "dft", "energy_above_hull_meV_per_atom": 1, "magnetic_order": "ferromagnetic"}, "notes_on_the_results": {"notes": ["In r²SCAN the crystal has no gap, so any laser would be in resonance.", "A separate calculation of its harmonic spectrum, by frozen waves, found no imaginary mode at its own wavevectors."]}, "run_times": {"this_property": ["r²SCAN finite-difference Γ-point phonons with their ground state (6 atoms, 1,152 k-points, spin-polarised): 6.2 min on 16 vCPUs (Intel Xeon)."]}}